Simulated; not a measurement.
{"formula": "LaMg11Ag", "space_group": "C2/m", "property": "surface energy and work function", "of": {"face": "(0 1 0)", "termination": "half a plane of Mg, with 2 Mg at 1.12 Å and 2 Mg at 2.11 Å beneath it as cut"}, "method": {"name": "r²SCAN on a slab", "program": "dft", "known_error": "In our r²SCAN tests, work functions were 0.2 eV too low on average and up to 0.7 (37 faces of 16 crystals), and five elements' mean surface energies within 21% of measurement; compounds' are untested."}, "notes": ["The surface stress is rough: in our test on one face of a metal, it went from 0.8 to 1.9 N/m with the mesh and the thickness.", "The cut leaves half of one plane on each side, and a face that ends in a whole plane can have very different values.", "The cut breaks 48.0 Mg–Mg (2.87 to 3.64 Å) and 4.8 La–Mg (3.91 Å) bonds per nm², for the two new faces together.", "The slab is bare and stoichiometric. A learned potential (PET-OMat) chose its cut and starting positions, from which r²SCAN relaxed it. A reconstruction may have been missed, and no other thickness was tried."], "caution": "Some of these results are doubtful; see the notes after them.", "structure": {"cell": {"a": 5.746, "b": 14.529, "c": 7.755, "beta": 110.81}, "sites": [["La", "2a", 0, 0, 0], ["Mg", "2c", 0, 0, 0.5], ["Mg", "4e", 0.25, 0.25, 0], ["Mg", "8j", 0.1011, 0.3949, 0.2196], ["Mg", "8j", 0.1814, 0.1732, 0.3571], ["Ag", "2d", 0, 0.5, 0.5]], "relaxed_in": "r²SCAN", "starting_structure": "a calculated one from the Alexandria database", "slab": {"atoms": 26, "thickness_A": 14.5, "surface_cell": {"a": 5.75, "b": 7.76, "gamma": 110.8}}}, "values": {"surface_energy_J_per_m2": 0.86, "work_function_eV": 3.38, "tensile_surface_stress_averaged_over_directions_N_per_m": 0.5, "outer_atoms_move_out_from_slab_middle_A": {"Mg": -0.54}}, "ground_state": {"method": "r²SCAN", "program": "dft", "energy_above_hull_meV_per_atom": 0, "magnetic_order": "none"}, "notes_on_the_results": {"notes": ["Relaxing moves Mg atoms by up to 1.4 Å, so the values are of a face that has rearranged, and may no longer end as it was cut.", "Another cut of this face gives 0.92 J/m², as the mean of its two sides."]}, "run_times": {"this_property": ["The learned potential PET-OMat, first guess at the structure, which DFT may not use (13 atoms): 10 s on 4 vCPUs (AMD EPYC).", "The learned potential PET-OMat, screening and relaxations of candidate slabs, 3 runs (at most 112 atoms): from 65 s (1 face) to 5.6 min (13 faces) on 16 vCPUs, summing to 7.8 min.", "r²SCAN relaxation in a fixed cell, 7 runs (cell with vacuum): from 36 s (26 atoms, 49 k-points, 4 steps) to 2.2 min (39 atoms, 25 k-points, 4 steps) on 16 vCPUs, summing to 8.0 min.", "r²SCAN single point, 11 runs: from 19 s (13 atoms, 900 k-points) to 69 s (39 atoms, 49 k-points, cell with vacuum) on 16 vCPUs (AMD EPYC), summing to 7.5 min.", "Together these used 6.2 vCPU-hours.", "These runs were for 7 cuts of its faces together."]}}